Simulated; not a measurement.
{"formula": "K3MnO4", "space_group": "I-42m", "property": "piezoelectric response", "method": {"name": "r²SCAN+U (U = 1.7 eV on Mn), from the Berry phases and stresses of strained cells, the Born charges and the vibrations at Γ, at 0 K", "program": "dft", "known_error": "In our tests of r²SCAN on three crystals like wurtzite, d₃₃ was 2 to 20% from the measured one, and a soft crystal's coefficients, or those whose electrons' and atoms' parts largely cancel, can be much further off; none of those tests was on a magnet."}, "notes": ["The coefficients are the independent ones of one domain, in Voigt's notation, with x along a and y in the plane of a and b. e is for a held strain, and d for a free crystal. Both change sign in the inverted crystal.", "The remaining notes are on the crystal's structure and ground state.", "A real form can lie above another if it is made at high pressure or temperature. DFT can also misrank two forms, as r²SCAN puts rutile above anatase, and hcp Co above bcc.", "In our tests on oxides, the gap in r²SCAN with a U missed measured ones by 0.5 eV on average, and was about as often too wide as too narrow.", "r²SCAN+U can choose the wrong magnetic order, or give one to a crystal that really has none."], "caution": "The crystal's structure or ground state is in some doubt; see the notes after the results.", "values": {"largest_longitudinal_e_C_per_m2": null, "largest_longitudinal_d_pC_per_N": null, "largest_shear_d_pC_per_N": null, "size_of_hydrostatic_d_pC_per_N": null, "largest_longitudinal_g_mV_m_per_N": null, "largest_thickness_coupling_k2_percent": null, "largest_shear_thickness_coupling_k2_percent": null, "largest_clamped_film_e31f_C_per_m2": null, "largest_harvesting_figure_GPa": null, "e_C_per_m2": null, "d_pC_per_N": null}, "structure": {"cell": {"a": 6.497, "c": 6.925}, "sites": [["K", "2a", 0, 0, 0], ["K", "4d", 0, 0.5, 0.25], ["Mn", "2b", 0, 0, 0.5], ["O", "8i", 0.1516, 0.1516, 0.3599]], "relaxed_in": "r²SCAN+U (U = 1.7 eV on Mn)", "starting_structure": "a calculated one from the Materials Project"}, "ground_state": {"method": "r²SCAN+U", "program": "dft", "energy_above_hull_meV_per_atom": 67, "magnetic_order": "antiferromagnetic"}, "notes_on_the_results": {"notes": ["No reliable coefficients were found. With the atoms free, the lowest eigenvalue of the elastic constants, which counts a shear's constant twice, is −27.6 GPa, and still −20.7 GPa with the vibrations and strains stiffened by their likely error, so in this method the structure is mechanically unstable. The lowest eigenvalue belongs to the strain ε₆, with x along a and y in the plane of a and b. What the strained cells gave in r²SCAN+U follows. Those numbers are for a cell that is held in this shape, and don't count as results. Elastic constants, with the atoms free and no field: C₁₁ = 83.5, C₁₂ = 14.3, C₁₃ = 23.2, C₃₃ = 51.3, C₄₄ = −10.3 and C₆₆ = −13.8 GPa. Piezoelectric stress coefficients, with x along a and y in the plane of a and b: e₁₄ = 1.78 and e₃₆ = −1.16 C/m².", "The remaining notes are on the crystal's structure and ground state.", "The crystal lies 67 meV per atom above another structure of this formula, one built by analogy with a form of K₃CrO₄, in space group Pnma."]}, "run_times": {"this_property": ["r²SCAN+U finite-difference Γ-point phonons with their ground state (16 atoms, 54 k-points, spin-polarised): 79 s on 16 vCPUs (AMD EPYC).", "r²SCAN+U single point with Berry-phase polarisation, 4 runs (16 atoms, spin-polarised): from 19 s (4×4×4 k-mesh) to 30 s (5×5×5 k-mesh) on 4 vCPUs, summing to 92 s.", "r²SCAN+U single point with Berry-phase polarisation, 12 runs (16 atoms, spin-polarised): from 13 s (4×4×4 k-mesh) to 32 s (5×5×5 k-mesh) on 16 vCPUs (AMD EPYC), summing to 4.4 min.", "HSE06 single point (16 atoms, 3×3×3 k-mesh, spin-polarised): 2.0 min on 16 vCPUs (AMD EPYC).", "HSE06 DFPT permittivity and Born charges with their ground state (16 atoms, 3×3×3 k-mesh, further k-points of its own for the field's response, spin-polarised): 2.3 min on 32 vCPUs (Intel Xeon).", "Together these used 3.4 vCPU-hours."]}}